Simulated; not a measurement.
{"formula": "ZrCuAg2", "space_group": "Pmm2", "property": "relaxed structure and formation energy", "method": {"name": "r²SCAN", "program": "dft", "known_error": "On alloys and other crystals with few anions or none in our tests, it missed measured formation enthalpies by 0.05 eV per atom and volumes by 1.5% on average. Its competing phases and elements may have used any of our builds. Put on one zero, their energies agreed within 0.13 meV per atom in nine of ten, but about one magnetic run in fifty ended in another state."}, "notes": ["The hull is built from a list of measured and predicted phases of these elements, in the same method. Most of those were relaxed by a learned potential and then loosely by DFT, which in a few left the potential's cell as it was.", "In our tests the cohesive energies of 22 transition metals missed by 0.4 eV per atom on average, and a compound carries its elements' errors in proportion.", "The states at the Fermi level are averaged over about 0.1 eV.", "A label such as Ag1 counts that element's sites, in the structure's order.", "The formation energy is relative to ω-Zr (lower in r²SCAN than its usual form), fcc Cu and fcc Ag.", "Our list of phases has no other structure of this formula, so none was compared."], "values": {"formation_energy_eV_per_atom": -0.004, "energy_above_hull_meV_per_atom": 102, "cohesive_energy_eV_per_atom": 3.83, "band_gap_eV": 0.0, "states_at_fermi_level_per_eV_per_atom": 0.46, "unenhanced_sommerfeld_coefficient_mJ_per_K2_per_mol_of_atoms": 1.07, "density_g_per_cm3": 8.94, "volume_Å3_per_atom": 17.21, "magnetic_order": "none", "dimensions_of_bonding": 3, "is_polar": true, "nearest_neighbours_Å": {"Cu–Ag": 2.67, "Zr–Cu": 2.79, "Ag–Ag": 2.85}, "neighbours": {"Zr": "4 Cu at 2.79 Å, 4 Zr (2 at 2.95 and 2 at 3.34 Å) and 5 Ag (4 at 3.04 and 1 at 3.15 Å)", "Cu": "5 Ag (4 at 2.67 and 1 at 3.24 Å), 4 Zr at 2.79 Å and 2 Cu at 2.95 Å", "Ag1": "4 Cu at 2.67 Å, 6 Ag (4 at 2.85 and 2 at 2.95 Å) and 1 Zr at 3.15 Å", "Ag2": "8 Ag (4 at 2.85, 2 at 2.95 and 2 at 3.34 Å), 4 Zr at 3.04 Å and 1 Cu at 3.24 Å"}, "lowest_mixture_of_other_formulas": [{"formula": "ZrAg", "space_group": "P4/nmm", "share_of_atoms": 0.375, "formation_energy_eV_per_atom": -0.123, "structure_is_from": "the Materials Project"}, {"formula": "ZrCu4Ag", "space_group": "F-43m", "share_of_atoms": 0.375, "formation_energy_eV_per_atom": -0.159, "structure_is_from": "the Materials Project"}, {"formula": "Ag", "share_of_atoms": 0.25}], "energy_above_that_mixture_meV_per_atom": 102}, "structure": {"cell": {"a": 2.953, "b": 3.339, "c": 6.983}, "sites": [["Zr", "1a", 0, 0, 0], ["Cu", "1d", 0.5, 0.5, 0.2406], ["Ag", "1a", 0, 0, 0.4509], ["Ag", "1d", 0.5, 0.5, 0.7049]], "relaxed_in": "r²SCAN", "before_relaxation": {"source": "a calculated one from the Alexandria database", "space_group": "Pmm2", "cell": {"a": 2.981, "b": 3.398, "c": 7.025}, "sites": [["Zr", "1a", 0, 0, 0], ["Cu", "1d", 0.5, 0.5, 0.2382], ["Ag", "1a", 0, 0, 0.4514], ["Ag", "1d", 0.5, 0.5, 0.7083]]}}, "notes_on_the_results": {"notes": ["DFT reaches this structure both by itself and after a learned potential has taken the relaxation's first steps. No distortion of lower symmetry was looked for, except any that an order of spins or orbitals brings, so the crystal may be unstable against one.", "No lower state came from starting with parallel or opposed spins. The first, coarse run had moments, which died in the relaxation."]}, "run_times": {"relaxation_and_ground_state": ["The learned potential PET-MAD, first guess at the structure, which DFT may not use (4 atoms): 11 s on 4 vCPUs (Intel Xeon).", "r²SCAN single point, 11 runs: from 14 s (4 atoms, 480 k-points, light settings) to 46 s (8 atoms, 252 k-points, spin-polarised, light settings) on 4 vCPUs (Intel Xeon), summing to 5.0 min.", "r²SCAN relaxation, 3 runs (4 atoms): from 11 s to 31 s (both of those: 560 k-points, spin-polarised, 8 steps) on 16 vCPUs, summing to 57 s.", "r²SCAN relaxation (4 atoms, 210 k-points, 5 steps): 13 s on 4 vCPUs (Intel Xeon).", "r²SCAN single point with band energies (4 atoms, 648 k-points, bands at 506 k-points): 31 s on 4 vCPUs (Intel Xeon).", "Together these used 39 vCPU-minutes."]}}